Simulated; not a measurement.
{"series": "Core levels after adsorption of water and the alcohols, ROH, on bare C54-TiSi₂(001)", "what_changes": "the group R", "about": "These values are gathered from the members' own records, and the series may have further members that aren't given here. A pair of members is compared in the methods that have both. The methods disagree on it if two put it in opposite orders, each by more than any stated margin, and it's otherwise too close to tell if one is within that margin. Signs are counted likewise. A percentage is null where the mean size is within the margin. Agreement between methods doesn't show that they're right.", "quantities": [{"quantity": "O 1s binding energy from the Fermi level, in eV", "methods_and_checks": ["Plane-wave PAW DFT in VASP 6.6.1, as the difference of total energies with and without a core hole, corrected on a surface for the hole's periodic images. Each functional takes the same structure, which r²SCAN+rVV10 in our DFT code relaxed, mostly from a learned potential's proposal. Each element's binding energies are tied to one measured line, so the functionals' agreement on their size shows little, and it's their changes between members that test them. The runs have a frozen core, and on our test molecules r²SCAN's 2p shifts of Al, Si, P and S were on average 6 to 7% larger than all-electron PySCF's, by up to 0.6 eV, and some metals' were off by as large a share or more. A small shift whose initial- and final-state parts nearly cancel can be off by a larger one. A member with unlike atoms of an element gives the sort that its note names. Unless the quantity names an element, that atom can be of another element from one member to the next, as the one that binds comes first. Outside metals each face has its own zero, its vacuum level, so a change of binding energy between faces includes that of their potentials, and spectra wouldn't show it as it stands. Members can differ in their site and coverage, and their own records have the known errors."], "members": [{"member": "H2O", "note": "1s of O in H2O, bonded to 2 H, and to Ti of the surface; its sort is unchecked against measurements", "r²SCAN": 534.35, "RPBE": 534.15, "PBEsol": 534.16}, {"member": "MeOH", "note": "1s of O in MeOH, bonded to H and C, and to Ti of the surface; its sort is unchecked against measurements", "r²SCAN": 534.36, "RPBE": 534.2, "PBEsol": 534.26}, {"member": "EtOH", "note": "1s of O in EtOH, bonded to H and C, and to Ti of the surface; its sort is unchecked against measurements", "r²SCAN": 534.17, "RPBE": 534.04, "PBEsol": 534.09}, {"member": "iPrOH", "note": "1s of O in iPrOH, bonded to H and C, and to Ti of the surface; its sort is unchecked against measurements", "r²SCAN": 534.11, "RPBE": 534.0, "PBEsol": 534.04}], "agreement": {"margin": 0.1, "all methods": {"on_each_member's_sign": {"agree": 4, "disagree": 0}, "on_each_pair's_order": {"agree": 3, "disagree": 0, "too_close_to_tell": 3}}, "RPBE against r²SCAN": {"on_each_member's_sign": {"agree": 4, "disagree": 0}, "on_each_pair's_order": {"agree": 4, "disagree": 0, "too_close_to_tell": 2}, "mean_difference": -0.15, "mean_absolute_difference_as_percent_of_the_mean_size": 0.0, "mean_absolute_difference_in_changes_between_members_as_percent_of_their_mean_size": 32.3}, "PBEsol against r²SCAN": {"on_each_member's_sign": {"agree": 4, "disagree": 0}, "on_each_pair's_order": {"agree": 3, "disagree": 0, "too_close_to_tell": 3}, "mean_difference": -0.11, "mean_absolute_difference_as_percent_of_the_mean_size": 0.0, "mean_absolute_difference_in_changes_between_members_as_percent_of_their_mean_size": 40.9}}}, {"quantity": "shift of the named atom's line from the free molecule's, in eV", "methods_and_checks": ["Plane-wave PAW DFT in VASP 6.6.1, as the difference of total energies with and without a core hole, corrected on a surface for the hole's periodic images. Each functional takes the same structure, which r²SCAN+rVV10 in our DFT code relaxed, mostly from a learned potential's proposal. Each element's binding energies are tied to one measured line, so the functionals' agreement on their size shows little, and it's their changes between members that test them. The runs have a frozen core, and on our test molecules r²SCAN's 2p shifts of Al, Si, P and S were on average 6 to 7% larger than all-electron PySCF's, by up to 0.6 eV, and some metals' were off by as large a share or more. A small shift whose initial- and final-state parts nearly cancel can be off by a larger one. A member with unlike atoms of an element gives the sort that its note names. Unless the quantity names an element, that atom can be of another element from one member to the next, as the one that binds comes first. Outside metals each face has its own zero, its vacuum level, so a change of binding energy between faces includes that of their potentials, and spectra wouldn't show it as it stands. Members can differ in their site and coverage, and their own records have the known errors."], "members": [{"member": "H2O", "note": "1s of O in H2O, bonded to 2 H, and to Ti of the surface; counted from free H2O's O bonded to 2 H; its sort is unchecked against measurements", "r²SCAN": -1.79, "RPBE": -2.09, "PBEsol": -1.9}, {"member": "MeOH", "note": "1s of O in MeOH, bonded to H and C, and to Ti of the surface; counted from free MeOH's O bonded to H and C; its sort is unchecked against measurements", "r²SCAN": -0.99, "RPBE": -1.22, "PBEsol": -1.08}, {"member": "EtOH", "note": "1s of O in EtOH, bonded to H and C, and to Ti of the surface; counted from free EtOH's O bonded to H and C; its sort is unchecked against measurements", "r²SCAN": -0.83, "RPBE": -1.03, "PBEsol": -0.89}, {"member": "iPrOH", "note": "1s of O in iPrOH, bonded to H and C, and to Ti of the surface; counted from free iPrOH's O bonded to H and C; its sort is unchecked against measurements", "r²SCAN": -0.62, "RPBE": -0.8, "PBEsol": -0.68}], "agreement": {"margin": 0.1, "all methods": {"on_each_member's_sign": {"agree": 4, "disagree": 0}, "on_each_pair's_order": {"agree": 6, "disagree": 0}}, "RPBE against r²SCAN": {"on_each_member's_sign": {"agree": 4, "disagree": 0}, "on_each_pair's_order": {"agree": 6, "disagree": 0}, "mean_difference": -0.227, "mean_absolute_difference_as_percent_of_the_mean_size": 21.5, "mean_absolute_difference_in_changes_between_members_as_percent_of_their_mean_size": 10.6}, "PBEsol against r²SCAN": {"on_each_member's_sign": {"agree": 4, "disagree": 0}, "on_each_pair's_order": {"agree": 6, "disagree": 0}, "mean_difference": -0.08, "mean_absolute_difference_as_percent_of_the_mean_size": 7.6, "mean_absolute_difference_in_changes_between_members_as_percent_of_their_mean_size": 4.9}}}, {"quantity": "shift from the substrate's own line, of a surface atom that the species has changed, in eV", "methods_and_checks": ["Plane-wave PAW DFT in VASP 6.6.1, as the difference of total energies with and without a core hole, corrected on a surface for the hole's periodic images. Each functional takes the same structure, which r²SCAN+rVV10 in our DFT code relaxed, mostly from a learned potential's proposal. Each element's binding energies are tied to one measured line, so the functionals' agreement on their size shows little, and it's their changes between members that test them. The runs have a frozen core, and on our test molecules r²SCAN's 2p shifts of Al, Si, P and S were on average 6 to 7% larger than all-electron PySCF's, by up to 0.6 eV, and some metals' were off by as large a share or more. A small shift whose initial- and final-state parts nearly cancel can be off by a larger one. A member with unlike atoms of an element gives the sort that its note names. Unless the quantity names an element, that atom can be of another element from one member to the next, as the one that binds comes first. Outside metals each face has its own zero, its vacuum level, so a change of binding energy between faces includes that of their potentials, and spectra wouldn't show it as it stands. Members can differ in their site and coverage, and their own records have the known errors."], "members": [{"member": "H2O", "note": "2p3/2 of surface Ti bonded to 8 Si, and to O of the species; its sort is unchecked against measurements", "r²SCAN": 0.65, "RPBE": 0.6, "PBEsol": 0.61}, {"member": "MeOH", "note": "2p3/2 of surface Ti bonded to 8 Si, and to O of the species; its sort is unchecked against measurements", "r²SCAN": 0.67, "RPBE": 0.62, "PBEsol": 0.62}, {"member": "EtOH", "note": "2p3/2 of surface Ti bonded to 8 Si, and to O of the species; its sort is unchecked against measurements", "r²SCAN": 0.72, "RPBE": 0.66, "PBEsol": 0.67}, {"member": "iPrOH", "note": "2p3/2 of surface Ti bonded to 8 Si, and to O of the species; its sort is unchecked against measurements", "r²SCAN": 0.72, "RPBE": 0.67, "PBEsol": 0.67}], "agreement": {"margin": 0.1, "all methods": {"on_each_member's_sign": {"agree": 4, "disagree": 0}, "on_each_pair's_order": {"agree": 0, "disagree": 0, "too_close_to_tell": 6}}, "RPBE against r²SCAN": {"on_each_member's_sign": {"agree": 4, "disagree": 0}, "on_each_pair's_order": {"agree": 0, "disagree": 0, "too_close_to_tell": 6}, "mean_difference": -0.0525, "mean_absolute_difference_as_percent_of_the_mean_size": 7.6, "mean_absolute_difference_in_changes_between_members_as_percent_of_their_mean_size": null}, "PBEsol against r²SCAN": {"on_each_member's_sign": {"agree": 4, "disagree": 0}, "on_each_pair's_order": {"agree": 0, "disagree": 0, "too_close_to_tell": 6}, "mean_difference": -0.0475, "mean_absolute_difference_as_percent_of_the_mean_size": 6.9, "mean_absolute_difference_in_changes_between_members_as_percent_of_their_mean_size": null}}}, {"quantity": "C 1s binding energy from the Fermi level, in eV", "methods_and_checks": ["Plane-wave PAW DFT in VASP 6.6.1, as the difference of total energies with and without a core hole, corrected on a surface for the hole's periodic images. Each functional takes the same structure, which r²SCAN+rVV10 in our DFT code relaxed, mostly from a learned potential's proposal. Each element's binding energies are tied to one measured line, so the functionals' agreement on their size shows little, and it's their changes between members that test them. The runs have a frozen core, and on our test molecules r²SCAN's 2p shifts of Al, Si, P and S were on average 6 to 7% larger than all-electron PySCF's, by up to 0.6 eV, and some metals' were off by as large a share or more. A small shift whose initial- and final-state parts nearly cancel can be off by a larger one. A member with unlike atoms of an element gives the sort that its note names. Unless the quantity names an element, that atom can be of another element from one member to the next, as the one that binds comes first. Outside metals each face has its own zero, its vacuum level, so a change of binding energy between faces includes that of their potentials, and spectra wouldn't show it as it stands. Members can differ in their site and coverage, and their own records have the known errors."], "members": [{"member": "MeOH", "note": "1s of C in MeOH, bonded to 3 H and O; its sort is unchecked against measurements", "r²SCAN": 287.43, "RPBE": 287.26, "PBEsol": 287.2}, {"member": "EtOH", "note": "1s of C in EtOH, bonded to 2 H, O and C; its sort is unchecked against measurements", "r²SCAN": 287.52, "RPBE": 287.37, "PBEsol": 287.32}, {"member": "iPrOH", "note": "1s of C in iPrOH, bonded to H, O and 2 C; its sort is unchecked against measurements", "r²SCAN": 287.58, "RPBE": 287.46, "PBEsol": 287.44}], "agreement": {"margin": 0.1, "all methods": {"on_each_member's_sign": {"agree": 3, "disagree": 0}, "on_each_pair's_order": {"agree": 1, "disagree": 0, "too_close_to_tell": 2}}, "RPBE against r²SCAN": {"on_each_member's_sign": {"agree": 3, "disagree": 0}, "on_each_pair's_order": {"agree": 1, "disagree": 0, "too_close_to_tell": 2}, "mean_difference": -0.147, "mean_absolute_difference_as_percent_of_the_mean_size": 0.1, "mean_absolute_difference_in_changes_between_members_as_percent_of_their_mean_size": null}, "PBEsol against r²SCAN": {"on_each_member's_sign": {"agree": 3, "disagree": 0}, "on_each_pair's_order": {"agree": 1, "disagree": 0, "too_close_to_tell": 2}, "mean_difference": -0.19, "mean_absolute_difference_as_percent_of_the_mean_size": 0.1, "mean_absolute_difference_in_changes_between_members_as_percent_of_their_mean_size": null}}}]}